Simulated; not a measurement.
{"series": "O crossing amorphous equal alloys of Ru", "what_changes": "the other metal", "about": "These values are gathered from the members' own records, and the series may have further members that aren't given here. A pair of members is compared in the methods that have both. The methods disagree on it if two put it in opposite orders, each by more than any stated margin, and it's otherwise too close to tell if one is within that margin. Signs are counted likewise. A percentage is null where the mean size is within the margin. Agreement between methods doesn't show that they're right.", "quantities": [{"quantity": "the solution energy at a cell's lowest site, from the element's gas (or diamond, or α-boron), in eV", "methods_and_checks": ["Plane-wave PAW DFT in VASP 6.6.1, as means over periodic cells of 100 to 120 atoms that learned potentials quenched. The learned potential PET-MAD-S 1.6 mapped the guest's sites and hops. r²SCAN chose among them, and relaxed the lowest site and the highest saddle. PBEsol and RPBE are single points on those structures, scaled to their own volumes of the host, and may themselves prefer others. No value includes vibrations, and the search can miss a lower site or chain. Between the cells of one glass, the activation energy of diffusion has a standard deviation of about 15%. The solution energy's is 0.06 eV for H in alloys and 0.2 eV in nitrides and carbides (of a typical 0.4 eV), 0.2 to 0.3 eV for N, O and F (about 10%), 0.3 to 0.4 eV for B, C and Cl (35 to 50%), and 0.2, 0.45 and 0.7 eV for He, S and Ar (about 20%). Br's is 0.7 eV, as large as its typical value. A smaller difference between two hosts may be chance. This sort of case hasn't been checked against measurements. For H in metallic glasses, the same calculation mostly gave barriers that were too high, by 30 to 80%, and too low a D."], "members": [{"member": "amorphous Ru₅₀Ti₅₀", "r²SCAN": -4.43, "PBEsol": -4.28, "RPBE": -3.69}, {"member": "amorphous Ru₅₀Zr₅₀", "note": "Its record lists doubts.", "r²SCAN": -5.04, "PBEsol": -4.79, "RPBE": -4.2}, {"member": "amorphous Ru₅₀Ta₅₀", "r²SCAN": -3.44, "PBEsol": -3.31, "RPBE": -2.74}], "agreement": {"margin": 0.05, "all methods": {"on_each_member's_sign": {"agree": 3, "disagree": 0}, "on_each_pair's_order": {"agree": 3, "disagree": 0}}, "PBEsol against r²SCAN": {"on_each_member's_sign": {"agree": 3, "disagree": 0}, "on_each_pair's_order": {"agree": 3, "disagree": 0}, "mean_difference": 0.177, "mean_absolute_difference_as_percent_of_the_mean_size": 4.1, "mean_absolute_difference_in_changes_between_members_as_percent_of_their_mean_size": 7.5}, "RPBE against r²SCAN": {"on_each_member's_sign": {"agree": 3, "disagree": 0}, "on_each_pair's_order": {"agree": 3, "disagree": 0}, "mean_difference": 0.76, "mean_absolute_difference_as_percent_of_the_mean_size": 17.7, "mean_absolute_difference_in_changes_between_members_as_percent_of_their_mean_size": 8.8}}}, {"quantity": "the activation energy of permeation: the highest saddle on the lowest endless chain, from the element's gas (or diamond, or α-boron), in eV", "methods_and_checks": ["Plane-wave PAW DFT in VASP 6.6.1, as means over periodic cells of 100 to 120 atoms that learned potentials quenched. The learned potential PET-MAD-S 1.6 mapped the guest's sites and hops. r²SCAN chose among them, and relaxed the lowest site and the highest saddle. PBEsol and RPBE are single points on those structures, scaled to their own volumes of the host, and may themselves prefer others. No value includes vibrations, and the search can miss a lower site or chain. Between the cells of one glass, the activation energy of diffusion has a standard deviation of about 15%. The solution energy's is 0.06 eV for H in alloys and 0.2 eV in nitrides and carbides (of a typical 0.4 eV), 0.2 to 0.3 eV for N, O and F (about 10%), 0.3 to 0.4 eV for B, C and Cl (35 to 50%), and 0.2, 0.45 and 0.7 eV for He, S and Ar (about 20%). Br's is 0.7 eV, as large as its typical value. A smaller difference between two hosts may be chance. This sort of case hasn't been checked against measurements. For H in metallic glasses, the same calculation mostly gave barriers that were too high, by 30 to 80%, and too low a D."], "members": [{"member": "amorphous Ru₅₀Ti₅₀", "r²SCAN": -2.56, "PBEsol": -2.54, "RPBE": -1.99}, {"member": "amorphous Ru₅₀Zr₅₀", "note": "Its record lists doubts.", "r²SCAN": -2.92, "PBEsol": -2.73, "RPBE": -2.28}, {"member": "amorphous Ru₅₀Ta₅₀", "r²SCAN": -1.71, "PBEsol": -1.69, "RPBE": -1.2}], "agreement": {"margin": 0.05, "all methods": {"on_each_member's_sign": {"agree": 3, "disagree": 0}, "on_each_pair's_order": {"agree": 3, "disagree": 0}}, "PBEsol against r²SCAN": {"on_each_member's_sign": {"agree": 3, "disagree": 0}, "on_each_pair's_order": {"agree": 3, "disagree": 0}, "mean_difference": 0.0767, "mean_absolute_difference_as_percent_of_the_mean_size": 3.2, "mean_absolute_difference_in_changes_between_members_as_percent_of_their_mean_size": 14.0}, "RPBE against r²SCAN": {"on_each_member's_sign": {"agree": 3, "disagree": 0}, "on_each_pair's_order": {"agree": 3, "disagree": 0}, "mean_difference": 0.573, "mean_absolute_difference_as_percent_of_the_mean_size": 23.9, "mean_absolute_difference_in_changes_between_members_as_percent_of_their_mean_size": 10.7}}}, {"quantity": "the activation energy of diffusion: the highest saddle on the lowest endless chain, over the lowest site, in eV", "methods_and_checks": ["Plane-wave PAW DFT in VASP 6.6.1, as means over periodic cells of 100 to 120 atoms that learned potentials quenched. The learned potential PET-MAD-S 1.6 mapped the guest's sites and hops. r²SCAN chose among them, and relaxed the lowest site and the highest saddle. PBEsol and RPBE are single points on those structures, scaled to their own volumes of the host, and may themselves prefer others. No value includes vibrations, and the search can miss a lower site or chain. Between the cells of one glass, the activation energy of diffusion has a standard deviation of about 15%. The solution energy's is 0.06 eV for H in alloys and 0.2 eV in nitrides and carbides (of a typical 0.4 eV), 0.2 to 0.3 eV for N, O and F (about 10%), 0.3 to 0.4 eV for B, C and Cl (35 to 50%), and 0.2, 0.45 and 0.7 eV for He, S and Ar (about 20%). Br's is 0.7 eV, as large as its typical value. A smaller difference between two hosts may be chance. This sort of case hasn't been checked against measurements. For H in metallic glasses, the same calculation mostly gave barriers that were too high, by 30 to 80%, and too low a D."], "members": [{"member": "amorphous Ru₅₀Ti₅₀", "r²SCAN": 1.88, "PBEsol": 1.74, "RPBE": 1.7}, {"member": "amorphous Ru₅₀Zr₅₀", "note": "Its record lists doubts.", "r²SCAN": 2.11, "PBEsol": 2.06, "RPBE": 1.92}, {"member": "amorphous Ru₅₀Ta₅₀", "r²SCAN": 1.73, "PBEsol": 1.62, "RPBE": 1.55}], "agreement": {"margin": 0.05, "all methods": {"on_each_member's_sign": {"agree": 3, "disagree": 0}, "on_each_pair's_order": {"agree": 3, "disagree": 0}}, "PBEsol against r²SCAN": {"on_each_member's_sign": {"agree": 3, "disagree": 0}, "on_each_pair's_order": {"agree": 3, "disagree": 0}, "mean_difference": -0.1, "mean_absolute_difference_as_percent_of_the_mean_size": 5.2, "mean_absolute_difference_in_changes_between_members_as_percent_of_their_mean_size": 23.7}, "RPBE against r²SCAN": {"on_each_member's_sign": {"agree": 3, "disagree": 0}, "on_each_pair's_order": {"agree": 3, "disagree": 0}, "mean_difference": -0.183, "mean_absolute_difference_as_percent_of_the_mean_size": 9.6, "mean_absolute_difference_in_changes_between_members_as_percent_of_their_mean_size": 2.6}}}]}